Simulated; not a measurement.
{"formula": "TiTa2Fe3", "space_group": "P4/mmm", "property": "magnetic ground state among collinear orders", "method": {"name": "r²SCAN", "program": "dft", "known_error": "On metals of V to Ni other than oxides and halides in our tests, it told rightly whether a magnet has a net moment or is an antiferromagnet in 82 of 96, made strong magnets' net moments 14% too large on average, and gave moments to 13 of 22 that have no magnetic order. Its competing phases and elements may have used any of our builds. Put on one zero, their energies agreed within 0.13 meV per atom in nine of ten, but about one magnetic run in fifty ended in another state."}, "notes": ["The moments are spins alone, and a site's is that within a sphere whose radius is about 0.4 of its atom's shortest bond.", "A label such as Fe1 counts that element's sites, in the structure's order.", "The values with spin–orbit coupling rest on a further run, with no atom moved and the spins started along c. All the others leave it out.", "The polarisation is averaged over about 0.1 eV.", "Moments that are too large can reverse the polarisation's sign, as they do in iron.", "r²SCAN puts the magnetic metals Cr, Fe and Co too low in energy beside many of their compounds, so one that has been made can seem unstable, most of all where that element is among its competing phases.", "In our tests r²SCAN made most magnetic metals' net moments too large, a few by over half. A weak moment can be several times too large, and even a large one may not be real."], "caution": "Some of these results are doubtful; see the notes after them.", "values": {"magnetic_order": "ferrimagnetic", "kind_of_order_is_decided_in_this_method": true, "net_moment_μB_per_formula_unit": 2.04, "magnetisation_T": 0.28, "site_moments_μB": {"Ti": -0.67, "Ta": -0.34, "Fe1": 1.52, "Fe2": 1.45}, "spin_polarisation_at_fermi_level_percent": 61, "with_spin_orbit": {"sizes_of_spin_moments_μB": {"Ti": 0.67, "Ta": 0.33, "Fe": {"from": 1.46, "to": 1.58}}, "net_spin_moment_μB_per_formula_unit": 2.14}, "without_it_on_the_same_k_points": {"sizes_of_spin_moments_μB": {"Ti": 0.67, "Ta": 0.34, "Fe": {"from": 1.46, "to": 1.58}}, "net_spin_moment_μB_per_formula_unit": 2.12}, "list_of_orders": [{"order": "the ground state's order (spins opposed in all of the Fe2–Ti pairs at 2.62 Å, none of the Fe2–Fe2 pairs at 3.00 Å, none of the Fe1–Fe1 pairs at 3.04 Å and none of the Fe1–Fe2 pairs at 3.05 Å)", "energy_meV_per_magnetic_atom": 0}, {"order": "spins opposed in none of the Fe2–Fe2 pairs at 3.00 Å, half of the Fe1–Fe1 pairs at 3.04 Å and none of the Fe1–Fe2 pairs at 3.05 Å (no moment on Ti)", "energy_meV_per_magnetic_atom": 23}, {"order": "spins opposed in all of the Fe2–Fe2 pairs at 3.00 Å, none of the Fe1–Fe1 pairs at 3.04 Å and half of the Fe1–Fe2 pairs at 3.05 Å (no moment on Ti)", "energy_meV_per_magnetic_atom": 26}]}, "structure": {"cell": {"a": 3.037, "c": 9.103}, "sites": [["Ti", "1a", 0, 0, 0], ["Ta", "2g", 0, 0, 0.3299], ["Fe", "1d", 0.5, 0.5, 0.5], ["Fe", "2h", 0.5, 0.5, 0.1647]], "relaxed_in": "r²SCAN", "starting_structure": "a calculated one from the Alexandria database"}, "ground_state": {"method": "r²SCAN", "program": "dft", "energy_above_hull_meV_per_atom": 40}, "notes_on_the_results": {"notes": ["By their coarse meshes of k-points, the list's energies can be several meV off.", "This is the lowest state found from 22 collinear starts. The list's distances and energies, per Fe, are from rougher runs with fewer k-points, on the structure relaxed from parallel spins. Some spins of a parallel start turned over by themselves, so there is no relaxed parallel state to compare with. The list leaves out further states, from +26 up."]}}